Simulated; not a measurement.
{"formula": "Bi2TeSeCl2", "space_group": "P3m1", "property": "electric field gradients and quadrupole couplings", "method": {"name": "r²SCAN+rVV10", "program": "dft", "known_error": "In our tests on 74 crystals, 83 quadrupole couplings of various elements lay typically 10% from the measured ones, and within 25% four times in five, though small ones can be far off."}, "notes": ["The gradients are for atoms at rest. Vzz is the tensor's principal value of largest size. A coupling is the size of eQVzz/h, for the isotope's tabulated quadrupole moment Q (Stone, IAEA, INDC(NDS)-0833, 2021, and for Bi arXiv:2503.19488). A site's number counts its element's sites in the structure's order. The gradients are calculated with harder PAW data than usual, which can change the gradients at elements other than Bi by about a tenth.", "Spin–orbit coupling is left out, which can move the gradients at and beside Bi and Te. In our tests it moved some heavy elements' by next to nothing, and Bi's in Bi₂Se₃ by over half.", "The remaining notes are on the crystal's structure and ground state.", "The ground state's two gaps alone don't show whether spin–orbit coupling has inverted the bands.", "Without spin–orbit coupling, the gap in r²SCAN+rVV10 of a compound of Pb, Bi or Po can be far wider than the real one, as it is in PbTe and Bi₂Te₃.", "With spin–orbit coupling a gap in r²SCAN+rVV10 is usually too narrow, unless the bands are inverted, so it needn't be nearer the real one than the gap without."], "structure": {"cell": {"a": 4.177, "c": 12.446}, "sites": [["Bi", "1a", 0, 0, 0], ["Bi", "1b", "1/3", "2/3", 0.4798], ["Te", "1a", 0, 0, 0.6232], ["Se", "1b", "1/3", "2/3", 0.1214], ["Cl", "1c", "2/3", "1/3", 0.3433], ["Cl", "1c", "2/3", "1/3", 0.8625]], "relaxed_in": "r²SCAN+rVV10", "starting_structure": "a calculated one from the Open Quantum Materials Database"}, "values": {"sites": {"Bi1": {"Vzz_1e21_V_per_m2": 3.11, "asymmetry": 0.0, "Vzz_axis": "along c", "isotope": "209Bi", "quadrupole_coupling_size_MHz": 31.7, "highest_NQR_line_MHz": 5.29}, "Bi2": {"Vzz_1e21_V_per_m2": 1.14, "asymmetry": 0.0, "Vzz_axis": "along c", "isotope": "209Bi", "quadrupole_coupling_size_MHz": 11.7, "highest_NQR_line_MHz": 1.94}, "Te": {"Vzz_1e21_V_per_m2": -2.03, "asymmetry": 0.0}, "Se": {"Vzz_1e21_V_per_m2": -7.31, "asymmetry": 0.0}, "Cl1": {"Vzz_1e21_V_per_m2": 0.5, "asymmetry": 0.0, "isotope": "35Cl", "quadrupole_coupling_size_MHz": 0.994, "highest_NQR_line_MHz": 0.497}, "Cl2": {"Vzz_1e21_V_per_m2": 0.69, "asymmetry": 0.0, "isotope": "35Cl", "quadrupole_coupling_size_MHz": 1.35, "highest_NQR_line_MHz": 0.677}}}, "ground_state": {"method": "r²SCAN+rVV10", "program": "dft", "energy_above_hull_meV_per_atom": 17, "magnetic_order": "none"}, "notes_on_the_results": {"notes": ["By Löwdin's projections, Bi1's p orbital along the axis of Vzz holds 0.71 electrons, and the two across it 0.73 each on average; Bi2's p orbital along the axis of Vzz holds 0.78 electrons, and the two across it 0.79 each on average. These counts move charge from anions to cations, so they compare only between sites with like neighbours, and to about 0.03 electron. In our tests an imbalance of under 0.2 electron followed the gradient poorly."]}, "run_times": {"this_property": ["r²SCAN+rVV10 single point with electric field gradients (6 atoms, 225 k-points, 800 eV cutoff): 1.8 min on 4 vCPUs (Intel Xeon).", "r²SCAN+rVV10 single point (6 atoms, 225 k-points): 44 s on 4 vCPUs (Intel Xeon).", "Together these used 10 vCPU-minutes."]}}